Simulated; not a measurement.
{"formula": "Ti2Rh2SbAs", "space_group": "Pm", "property": "point defect", "of": {"defect": "Te on As's site", "site": ["As", "1b", 0.6196, 0.5, 0.3692]}, "method": {"name": "r²SCAN supercell at one k-point, searched from several starting structures in PBEsol, corrected for its size, and set against HSE06's band edges", "program": "VASP 6.6.1, with our DFT code for the band edges and the permittivity, and pydefect 0.10.1 for the correction"}, "notes": ["Only the nearest neighbours are listed, so longer bonds may be left out."], "caution": "Some of these results are doubtful; see the notes after them.", "structure": {"cell": {"a": 10.365, "b": 4.228, "c": 10.377, "beta": 109.5}, "sites": [["Ti", "1a", 0, 0, 0], ["Ti", "1a", 0.242, 0, 0.7521], ["Ti", "1a", 0.4932, 0, 0.4865], ["Ti", "1a", 0.7484, 0, 0.2462], ["Ti", "1b", 0.1203, 0.5, 0.363], ["Ti", "1b", 0.3678, 0.5, 0.1224], ["Ti", "1b", 0.6268, 0.5, 0.8768], ["Ti", "1b", 0.8684, 0.5, 0.6208], ["Rh", "1a", 0.2417, 0, 0.9986], ["Rh", "1a", 0.4967, 0, 0.7472], ["Rh", "1a", 0.7386, 0, 0.4892], ["Rh", "1a", 0.9984, 0, 0.2416], ["Rh", "1b", 0.1186, 0.5, 0.6287], ["Rh", "1b", 0.3684, 0.5, 0.3623], ["Rh", "1b", 0.6286, 0.5, 0.1279], ["Rh", "1b", 0.8779, 0.5, 0.8781], ["Sb", "1a", 0.4963, 0, 0.9988], ["Sb", "1a", 0.7474, 0, 0.7461], ["Sb", "1a", 0.9955, 0, 0.4949], ["Sb", "1b", 0.3691, 0.5, 0.6189], ["As", "1a", 0.2455, 0, 0.2447], ["As", "1b", 0.1212, 0.5, 0.8745], ["As", "1b", 0.6196, 0.5, 0.3692], ["As", "1b", 0.8733, 0.5, 0.1222]], "relaxed_in": "r²SCAN", "starting_structure": "a calculated one from the Open Quantum Materials Database"}, "values": {"host_band_gap_eV": 1.5, "stable_charges": [1, 0], "transition_levels": [{"charges": "+1/0", "above_valence_band_eV": 1.48, "below_conduction_band_eV": 0.01, "kind": "shallow donor"}], "formation_energy_with_fermi_level_at_valence_band_top_eV": {"+1": -0.74, "0": 0.74}, "formation_energy_with_fermi_level_in_mid_gap_eV": 0.01, "growth_for_these_energies": {"favours_the_defect": "most", "chemical_potentials_from_elements_at_0_K_eV": {"Te": -0.58, "As": -1.17}, "in_equilibrium_with": ["the phases into which the crystal would decompose, in its place", "solid TiRhAs from OQMD", "solid TiRhSb (structure by analogy)", "solid Ti₃Rh₅ from the Materials Project", "solid TiTe₂ from the Materials Project", "solid Ti₂Rh₅Sb from Alexandria"]}}, "ground_state": {"method": "r²SCAN", "program": "our DFT code", "energy_above_hull_meV_per_atom": 18, "magnetic_order": "none"}, "notes_on_the_results": {"notes": ["Charges from +1 to −1 were calculated, in a supercell of 72 atoms whose images lie 10.4 Å apart. There, at one mean-value k-point, away from Γ, VASP relaxed twelve defect structures with PBEsol, and then, with r²SCAN, the best at each charge that the defect held. A relaxation stops, often at its first step in the second functional, once it is predicted to gain under 4 meV more in the first or 8 meV in the second, and that gain is counted. One that runs out of steps may have up to 50 meV left. The size correction (after Kumagai and Oba) uses a static permittivity of 25 to 26 by axis. Of three sites it is on the one that is lowest at a charge of +1, by 0.01 and 0.15 eV in PBEsol. Its other charges were started only there, and on another site its levels may differ. Of the four sites that As has, only three were calculated.", "Aligned by the mean electrostatic potential, HSE06's valence-band top lies 0.22 eV below r²SCAN's, and its conduction-band bottom 0.33 eV above r²SCAN's, whose gap is 0.95 eV with the supercell's settings. These values leave out spin–orbit coupling, which narrows the ground state's gap by 0.04 eV. Unless it is said below, a deep level stays put while those edges move, so its depth changes by that edge's shift.", "The level (+1/0) is shallow: no deeper state of its electron was found by a search that began in PBEsol, and a hydrogen-like model with a calculated band mass of 0.66 free-electron masses binds it by roughly 0.014 eV.", "At a charge of +1, it has 4 Rh at 2.60 to 2.63 Å and 6 Ti at 3.03 to 3.08 Å, where As had 4 Rh at 2.54 to 2.58 Å and 6 Ti at 2.96 to 3.00 Å.", "These energies put the crystal 18 meV per atom above its competing phases of other formulas, which is within the functional's error, so it is taken as level with them, which narrows the chemical potentials' range or fixes them.", "This method can miss carriers that trap themselves on low-spin Co in its oxides, so it may miss one on Rh here, and a shallow level may in truth be deep. At a charge of −1 the extra electrons spread widely from each of the search's usual starting structures that settled in PBEsol, whose conduction band lies too low. So four distorted starting structures were relaxed again at a k-point where that band lies 0.30 eV higher. None gave a settled structure with those electrons localised in the gap. A DX centre isn't ruled out.", "With the Fermi level less than 0.74 eV above the valence-band top its energy is below zero, so it would form until it had pushed the Fermi level back.", "The remaining notes are on the crystal's structure and ground state.", "Without spin–orbit coupling, a narrow gap in r²SCAN of a compound of Sb, Te, Hg or Tl can be too wide as well as too narrow."], "on_the_method": {"known_error": "Twenty donors' levels were 0.15 eV from measured ones on average, but the seven deeper than 0.1 eV were 0.4 off and the worst 1.4; formation energies were 0.5 eV off for Schottky and Frenkel pairs, nearly all in halides, and a like calculation of neutral oxygen vacancies was 0.8 eV off."}}, "run_times": {"this_property": ["Our DFT code, r²SCAN single point (24 atoms, 24 k-points): 48 s on 4 vCPUs (Intel Xeon).", "Our DFT code, HSE06 single point with band energies (24 atoms, 48 k-points, bands at 3 k-points): 10 min on 32 vCPUs (Intel Xeon).", "Our DFT code, r²SCAN single point with band energies (24 atoms, 48 k-points, bands at 4 k-points): 10 s on 16 vCPUs (AMD EPYC).", "Our DFT code, r²SCAN DFPT Γ-point phonons, permittivity and Born charges with their ground state (24 atoms, 60 k-points, further k-points of its own for the field's response): 14 min on 16 vCPUs (Intel Xeon).", "pydefect, finite-size charge corrections, 11 runs: 2 to 4 s each on 4 vCPUs (Intel Xeon), summing to 33 s.", "Its runs, timed or not, include those on the perfect crystal, and any on an element, but not those behind its hull of competing phases."]}}